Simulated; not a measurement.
{"formula": "V2WZn", "space_group": "P4/mmm", "property": "magnetic moments under pressure", "method": {"name": "r²SCAN, from cells of slightly less and more volume with the shape and atoms relaxed, at 0 K", "program": "dft", "known_error": "In our tests of r²SCAN on three strongly magnetic metals, the net moment's fall with pressure was within 12% of the measured one in two of them, but three times too small in YFe₂, and in 29 crystals whose d ln m/d ln V was 1 or more, another meta-GGA found no magnetic order in half, and typically differed by a factor of two in the rest."}, "notes": ["The values leave out spin–orbit coupling.", "The remaining notes are on the crystal's structure and ground state.", "r²SCAN can give a metal moments that are too large, or that the real one lacks, and can choose the wrong order."], "values": {"log_moment_slope_with_log_volume": 4.52, "hydrostatic_bulk_modulus_GPa": 164}, "structure": {"cell": {"a": 3.11, "c": 5.883}, "sites": [["V", "2g", 0, 0, 0.2444], ["W", "1c", 0.5, 0.5, 0], ["Zn", "1d", 0.5, 0.5, 0.5]], "relaxed_in": "r²SCAN", "starting_structure": "a calculated one from the Alexandria database"}, "ground_state": {"method": "r²SCAN", "program": "dft", "energy_above_hull_meV_per_atom": 67, "magnetic_order": "antiferromagnetic"}, "notes_on_the_results": {"notes": ["With 2% less and more volume (steps of 0.02 in ln V), and the shape and atoms relaxed, in the same magnetic order, the pressure changes by +3.44 and −3.12 GPa, which is a bulk modulus of 164 GPa. Each 1% of volume changes a by 0.23% and c by 0.53%.", "The integral of the spin density's size, which is 0.57 μB per atom, changes by −9.41% when squeezed and by +8.67% when stretched, so d ln m/d ln V is 4.52."]}, "run_times": {"this_property": ["r²SCAN relaxation in a fixed cell, 5 runs (4 atoms, 3,600 k-points, spin-polarised): from 17 s (1 step) to 39 s (3 steps) on 16 vCPUs (Intel Xeon), summing to 2.0 min."]}}